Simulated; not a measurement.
{"formula": "C11H13N3O3", "space_group": "P-1", "property": "electric field gradients and quadrupole couplings", "method": {"name": "r²SCAN+rVV10", "program": "dft", "known_error": "In our tests on 74 crystals, 83 quadrupole couplings of various elements lay typically 10% from the measured ones, and within 25% four times in five, though small ones can be far off."}, "notes": ["The gradients are for atoms at rest. Vzz is the tensor's principal value of largest size. A coupling is the size of eQVzz/h, for the isotope's tabulated quadrupole moment Q (Stone, IAEA, INDC(NDS)-0833, 2021). A site's number counts its element's sites in the structure's order.", "Our tests had no ²H, and no ¹⁴N in a molecule. Where water or a CH₃, NH₃ or NH₄ group turns, a measured coupling is an average, and can be far smaller.", "The remaining notes are on the crystal's structure and ground state.", "In a crystal of molecules, the gap in r²SCAN+rVV10 was typically 35 to 45% narrower than by G₀W₀ in our tests."], "caution": "Some of these results are doubtful; see the notes after them.", "structure": {"cell": {"a": 6.391, "b": 7.256, "c": 11.983, "alpha": 99.3, "beta": 97.42, "gamma": 89.5}, "sites": [["C", "2i", 0.0616, 0.2038, 0.4575], ["C", "2i", 0.0577, 0.2903, 0.5693], ["C", "2i", 0.1255, 0.5433, 0.2736], ["C", "2i", 0.1323, 0.6504, 0.3924], ["C", "2i", 0.1246, 0.825, 0.6174], ["C", "2i", 0.2957, 0.2566, 0.9241], ["C", "2i", 0.2808, 0.8964, 0.1954], ["C", "2i", 0.319, 0.6813, 0.4671], ["C", "2i", 0.3149, 0.7679, 0.5791], ["C", "2i", 0.3837, 0.7122, 0.1818], ["C", "2i", 0.4388, 0.3538, 0.8664], ["H", "2i", -0.0087, 0.585, 0.2179], ["H", "2i", 0.0545, 0.2971, 0.0106], ["H", "2i", 0.1068, 0.3938, 0.2729], ["H", "2i", 0.211, 0.1574, 0.4298], ["H", "2i", 0.203, 0.3125, 0.6279], ["H", "2i", 0.1114, 0.8827, 0.1674], ["H", "2i", 0.1529, 0.8997, 0.9357], ["H", "2i", 0.1228, 0.8911, 0.7052], ["H", "2i", 0.204, 0.6896, 0.8995], ["H", "2i", 0.301, 0.9597, 0.2853], ["H", "2i", 0.35, 0.9887, 0.1467], ["H", "2i", 0.4677, 0.6342, 0.4384], ["H", "2i", 0.4593, 0.7867, 0.6382], ["O", "2i", 0.0881, 0.7751, 0.9187], ["O", "2i", 0.1521, 0.3662, 0.9674], ["O", "2i", 0.3108, 0.0891, 0.9281], ["N", "2i", 0.3139, 0.5621, 0.2204], ["N", "2i", 0.4383, 0.4127, 0.1988], ["N", "2i", 0.4127, 0.5361, 0.8537]], "relaxed_in": "r²SCAN+rVV10", "starting_structure": "a measured one from the Crystallography Open Database"}, "values": {"sites": {"C1": {"Vzz_1e21_V_per_m2": 2.9, "asymmetry": 0.21}, "C2": {"Vzz_1e21_V_per_m2": 2.62, "asymmetry": 0.26}, "C3": {"Vzz_1e21_V_per_m2": 3.71, "asymmetry": 0.32}, "C4": {"Vzz_1e21_V_per_m2": 2.47, "asymmetry": 0.64}, "C5": {"Vzz_1e21_V_per_m2": 2.94, "asymmetry": 0.1}, "C6": {"Vzz_1e21_V_per_m2": 3.37, "asymmetry": 0.7}, "C7": {"Vzz_1e21_V_per_m2": 1.48, "asymmetry": 0.66}, "C8": {"Vzz_1e21_V_per_m2": 2.64, "asymmetry": 0.19}, "C9": {"Vzz_1e21_V_per_m2": 3.11, "asymmetry": 0.07}, "C10": {"Vzz_1e21_V_per_m2": -2.65, "asymmetry": 0.4}, "C11": {"Vzz_1e21_V_per_m2": -1.07, "asymmetry": 0.37}, "H1": {"Vzz_1e21_V_per_m2": 2.71, "asymmetry": 0.07, "isotope": "2H", "quadrupole_coupling_size_MHz": 0.187, "highest_NQR_line_MHz": 0.144}, "H2": {"Vzz_1e21_V_per_m2": 1.62, "asymmetry": 0.19, "isotope": "2H", "quadrupole_coupling_size_MHz": 0.112, "highest_NQR_line_MHz": 0.089}, "H3": {"Vzz_1e21_V_per_m2": 2.67, "asymmetry": 0.08, "isotope": "2H", "quadrupole_coupling_size_MHz": 0.184, "highest_NQR_line_MHz": 0.142}, "H4": {"Vzz_1e21_V_per_m2": 2.92, "asymmetry": 0.06, "isotope": "2H", "quadrupole_coupling_size_MHz": 0.202, "highest_NQR_line_MHz": 0.155}, "H5": {"Vzz_1e21_V_per_m2": 2.87, "asymmetry": 0.08, "isotope": "2H", "quadrupole_coupling_size_MHz": 0.199, "highest_NQR_line_MHz": 0.153}, "H6": {"Vzz_1e21_V_per_m2": 2.8, "asymmetry": 0.04, "isotope": "2H", "quadrupole_coupling_size_MHz": 0.194, "highest_NQR_line_MHz": 0.147}, "H7": {"Vzz_1e21_V_per_m2": 3.5, "asymmetry": 0.12, "isotope": "2H", "quadrupole_coupling_size_MHz": 0.242, "highest_NQR_line_MHz": 0.189}, "H8": {"Vzz_1e21_V_per_m2": 2.85, "asymmetry": 0.06, "isotope": "2H", "quadrupole_coupling_size_MHz": 0.197, "highest_NQR_line_MHz": 0.151}, "H9": {"Vzz_1e21_V_per_m2": 3.1, "asymmetry": 0.14, "isotope": "2H", "quadrupole_coupling_size_MHz": 0.214, "highest_NQR_line_MHz": 0.168}, "H10": {"Vzz_1e21_V_per_m2": 2.8, "asymmetry": 0.04, "isotope": "2H", "quadrupole_coupling_size_MHz": 0.194, "highest_NQR_line_MHz": 0.147}, "H11": {"Vzz_1e21_V_per_m2": 2.73, "asymmetry": 0.03, "isotope": "2H", "quadrupole_coupling_size_MHz": 0.189, "highest_NQR_line_MHz": 0.143}, "H12": {"Vzz_1e21_V_per_m2": 2.86, "asymmetry": 0.07, "isotope": "2H", "quadrupole_coupling_size_MHz": 0.198, "highest_NQR_line_MHz": 0.152}, "H13": {"Vzz_1e21_V_per_m2": 2.88, "asymmetry": 0.06, "isotope": "2H", "quadrupole_coupling_size_MHz": 0.199, "highest_NQR_line_MHz": 0.153}, "O1": {"Vzz_1e21_V_per_m2": -13.0, "asymmetry": 0.72, "isotope": "17O", "quadrupole_coupling_size_MHz": 8.06, "highest_NQR_line_MHz": 2.23}, "O2": {"Vzz_1e21_V_per_m2": 12.2, "asymmetry": 0.06, "isotope": "17O", "quadrupole_coupling_size_MHz": 7.54, "highest_NQR_line_MHz": 2.26}, "O3": {"Vzz_1e21_V_per_m2": -14.1, "asymmetry": 0.25, "isotope": "17O", "quadrupole_coupling_size_MHz": 8.74, "highest_NQR_line_MHz": 2.59}, "N1": {"Vzz_1e21_V_per_m2": -5.28, "asymmetry": 0.58, "Vzz_axis": "at 89° to its shortest bond (to C)", "isotope": "14N", "quadrupole_coupling_size_MHz": 2.61, "highest_NQR_line_MHz": 2.33}, "N2": {"Vzz_1e21_V_per_m2": -8.49, "asymmetry": 0.82, "Vzz_axis": "at 45° to its shortest bond (to N)", "isotope": "14N", "quadrupole_coupling_size_MHz": 4.19, "highest_NQR_line_MHz": 4.01}, "N3": {"Vzz_1e21_V_per_m2": -8.6, "asymmetry": 0.22, "Vzz_axis": "at 65° to its shortest bond (to N)", "isotope": "14N", "quadrupole_coupling_size_MHz": 4.25, "highest_NQR_line_MHz": 3.43}}}, "ground_state": {"method": "r²SCAN+rVV10", "program": "dft", "energy_above_hull_meV_per_atom": 203, "magnetic_order": "none"}, "notes_on_the_results": {"notes": ["By Löwdin's projections, N1's p orbital along the axis of Vzz holds 1.43 electrons, and the two across it 1.14 each on average; N2's p orbital along the axis of Vzz holds 1.46 electrons, and the two across it 1.06 each on average; N3's p orbital along the axis of Vzz holds 1.51 electrons, and the two across it 1.11 each on average. These counts move charge from anions to cations, so they compare only between sites with like neighbours, and to about 0.03 electron. In our tests such counts followed large changes of a gradient, but not always those of about 10%.", "Where the asymmetry is near 1, Vzz's sign and axis say little.", "The remaining notes are on the crystal's structure and ground state.", "Its volume ends 9% smaller than in the measured structure from which it began. The calculation leaves out thermal and zero-point expansion."]}, "run_times": {"this_property": ["r²SCAN+rVV10 single point with electric field gradients (60 atoms, 80 k-points): 24 s on 16 vCPUs (Intel Xeon).", "r²SCAN+rVV10 single point (60 atoms, 80 k-points): 63 s on 16 vCPUs (Intel Xeon).", "Together these used 23 vCPU-minutes."]}}